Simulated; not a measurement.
{"formula": "Na3FeF6", "space_group": "P2_1/c", "property": "band gap and magnetic moments under pressure", "method": {"name": "r²SCAN+U (U = 2.5 eV on Fe), from cells of slightly less and more volume with the shape and atoms relaxed, at 0 K", "program": "dft", "known_error": "In our tests of r²SCAN on nine mostly stiff crystals without moments, the gap's dE/d ln V was on average 1.0 eV from the measured one and its dE/dP 7 meV per GPa, though a soft crystal's error per GPa can be many times that, and those tests say nothing of a magnet's slopes."}, "notes": ["The remaining notes are on the crystal's structure and ground state.", "In our tests on five chlorides and bromides, the gap in r²SCAN with a U was up to 1.5 eV too narrow. We have tested no fluoride, whose gap may be several eV too narrow.", "r²SCAN+U can choose the wrong magnetic order, or give one to a crystal that really has none."], "caution": "Some of these results are doubtful; see the notes after them.", "structure": {"cell": {"a": 5.453, "b": 5.727, "c": 9.543, "beta": 124.14}, "sites": [["Na", "2a", 0, 0, 0], ["Na", "4e", 0.2237, 0.0622, 0.7437], ["Fe", "2d", 0.5, 0, 0.5], ["F", "4e", 0.1565, 0.1786, 0.4459], ["F", "4e", 0.2562, 0.7193, 0.4252], ["F", "4e", 0.3945, 0.0589, 0.2717]], "relaxed_in": "r²SCAN+U (U = 2.5 eV on Fe)", "starting_structure": "a measured one from the Crystallography Open Database"}, "values": {"gap_slope_with_pressure_meV_per_GPa": -0.8, "gap_slope_with_log_volume_eV": 0.04, "least_direct_gap_slope_with_log_volume_eV": 0.04, "log_moment_slope_with_log_volume": 0.0, "hydrostatic_bulk_modulus_GPa": 52.4}, "ground_state": {"method": "r²SCAN+U", "program": "dft", "energy_above_hull_meV_per_atom": 0, "band_gap_eV": 4.04, "magnetic_order": "antiferromagnetic", "kind_of_order_is_decided_in_this_method": false}, "notes_on_the_results": {"notes": ["With 2% less and more volume (steps of 0.02 in ln V), and the shape and atoms relaxed, in the same magnetic order, the pressure changes by +1.10 and −0.99 GPa, which is a bulk modulus of 52.4 GPa. Each 1% of volume changes a by 0.37%, b by 0.23% and c by 0.43%, and the angles too.", "The r²SCAN+U gap changes by −1 meV when squeezed and by +1 meV when stretched, so dE/d ln V is 0.04 eV and dE/dP is −0.8 meV per GPa.", "The gap stays direct, so the least direct gap has nearly the same slope.", "The integral of the spin density's size, which is 0.50 μB per atom, changes by −0.01% when squeezed and by 0.00% when stretched, so d ln m/d ln V is 0.00.", "A slope of under 1 eV in the volume is within the method's error, so even its sign is unsure.", "The remaining notes are on the crystal's structure and ground state.", "The crystal's relaxation began in space group P2_1 with 20 atoms in the primitive cell, and ended within 0.03 Å of the higher symmetry of space group P2_1/c.", "The magnetic order is undecided, since the lowest states are too close to rank with confidence."]}, "run_times": {"this_property": ["r²SCAN+U relaxation in a fixed cell, 9 runs (20 atoms, 160 k-points, spin-polarised): from 30 s (1 step) to 2.1 min (4 steps) on 16 vCPUs (AMD EPYC), summing to 11 min.", "r²SCAN+U single point with band energies, 3 runs (20 atoms, 160 k-points, spin-polarised): from 30 s to 47 s (both of those: bands at 83 k-points) on 16 vCPUs (AMD EPYC), summing to 2.0 min.", "Together these used 3.5 vCPU-hours."]}}